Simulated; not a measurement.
{"formula": "CrTiSnO6", "space_group": "P4_2nm", "property": "relaxed structure and formation energy", "method": {"name": "r²SCAN+U (U = 1 eV on Cr and 1.4 eV on Ti)", "program": "dft", "known_error": "On oxides and halides with a U in our tests, it missed measured formation enthalpies by 0.03 eV per atom and volumes by 1% on average. Its competing phases and elements may have used one too. Put on one zero, their energies agreed within 0.13 meV per atom in nine of ten, but about one magnetic run in fifty ended in another state."}, "notes": ["A learned potential took the relaxation's first steps, and DFT finished it. No distortion of lower symmetry was looked for, except any that an order of spins or orbitals brings, so the crystal may be unstable against one.", "The values with spin–orbit coupling rest on a further run, with no atom moved and the spins started along c. All the others leave it out.", "The hull is built from a list of measured and predicted phases of these elements, in the same method. Most of those were relaxed by a learned potential and then loosely by DFT, which in a few left the potential's cell as it was.", "The energies of the metals with a U, and of O₂, F₂ and Cl₂, each have a shift that is fitted to measured formation enthalpies.", "A label such as O1 counts that element's sites, in the structure's order.", "The formation energy is relative to Cr's fitted energy, Ti's fitted energy, grey Sn and O₂'s fitted energy.", "Our list of phases has no other structure of this formula, so none was compared.", "r²SCAN+U can choose the wrong magnetic order, or give one to a crystal that really has none."], "caution": "Some of these results are doubtful; see the notes after them.", "structure": {"cell": {"a": 4.584, "c": 9.134}, "sites": [["Cr", "2a", 0, 0, 0], ["Ti", "2a", 0, 0, 0.3295], ["Sn", "2a", 0, 0, 0.6675], ["O", "4c", 0.1868, 0.1868, 0.166], ["O", "4c", 0.1991, 0.1991, 0.8433], ["O", "4c", 0.2078, 0.2078, 0.4952]], "relaxed_in": "r²SCAN+U (U = 1 eV on Cr and 1.4 eV on Ti)", "before_relaxation": {"source": "a calculated one from the Alexandria database", "space_group": "P4_2nm", "cell": {"a": 4.65, "c": 9.231}, "sites": [["Cr", "2a", 0, 0, 0], ["Ti", "2a", 0, 0, 0.3292], ["Sn", "2a", 0, 0, 0.6674], ["O", "4c", 0.1863, 0.1863, 0.1675], ["O", "4c", 0.1998, 0.1998, 0.8431], ["O", "4c", 0.2064, 0.2064, 0.4944]]}}, "values": {"formation_energy_eV_per_atom": -2.382, "energy_above_hull_meV_per_atom": 67, "band_gap_eV": 0.54, "gap_is_direct": false, "least_direct_gap_eV": 0.57, "density_g_per_cm3": 5.44, "volume_Å3_per_atom": 10.66, "magnetic_order": "ferromagnetic", "kind_of_order_is_decided_in_this_method": false, "net_moment_μB_per_formula_unit": 2.0, "formation_energy_with_spin_orbit_eV_per_atom": -2.38, "band_gap_with_spin_orbit_eV": 0.54, "dimensions_of_bonding": 3, "is_polar": true, "nearest_neighbours_Å": {"Cr–O": 1.89, "Ti–O": 1.92, "Sn–O": 2.03}, "neighbours": {"Cr": "6 O (2 at 1.89, 2 at 1.93 and 2 at 1.94 Å) [CrO₆ octahedron, angles 77 to 99°]", "Ti": "6 O (2 at 1.92, 2 at 1.95 and 2 at 2.03 Å) [TiO₆ octahedron, angles 78 to 99°]", "Sn": "6 O (2 at 2.03, 2 at 2.06 and 2 at 2.07 Å) [SnO₆ octahedron, angles 78 to 101°]", "O1": "1 Ti at 1.92 Å, 1 Cr at 1.94 Å and 1 Sn at 2.03 Å", "O2": "1 Cr at 1.93 Å, 1 Ti at 1.95 Å and 1 Sn at 2.06 Å", "O3": "1 Cr at 1.89 Å, 1 Ti at 2.03 Å and 1 Sn at 2.07 Å"}, "shortest_distances_of_other_pairs_Å": {"Cr–Ti": 3.01, "Cr–Sn": 3.04, "Ti–Sn": 3.09}, "lowest_mixture_of_other_formulas": [{"formula": "CrO2", "space_group": "P4_2/mnm", "share_of_atoms": 0.333, "formation_energy_eV_per_atom": -2.077, "structure_is_from": "the Materials Project"}, {"formula": "SnO2", "space_group": "P4_2/mnm", "share_of_atoms": 0.333, "formation_energy_eV_per_atom": -1.968, "structure_is_from": "the Materials Project"}, {"formula": "TiO2", "space_group": "I4_1/amd", "share_of_atoms": 0.333, "formation_energy_eV_per_atom": -3.301, "structure_is_from": "the Materials Project"}], "energy_above_that_mixture_meV_per_atom": 67}, "notes_on_the_results": {"notes": ["Through its 6 O, Cr shares edges with 1 Ti and 1 Sn, and corners with 4 Ti and 4 Sn. Through its 6 O, Ti shares edges with 1 Cr and 1 Sn, and corners with 4 Cr and 4 Sn. Through its 6 O, Sn shares edges with 1 Cr and 1 Ti, and corners with 4 Cr and 4 Ti.", "The TiO₂ in the mixture lies 8 meV per atom below its usual form, which is in space group P4_2/mnm (COD 9001681).", "The magnetic order is undecided, since the lowest states are too close to rank with confidence.", "The gap depends on the order: in r²SCAN+U and on the same k-points, another state, with opposed spins and no net moment, has a gap that is 0.28 eV wider.", "Occupations of the d shells' natural orbitals, out of 1 for each spin, with U = 1 eV on Cr and 1.4 eV on Ti: Cr, majority 0.98, 0.97, 0.40, 0.39, 0.37 and minority 0.32, 0.31, 0.19, 0.14, 0.09; Ti, majority 0.30 × 2, 0.19, 0.17, 0.11 and minority 0.29 × 2, 0.17, 0.16, 0.11.", "The electrons with a U may settle in several states, and this is the lowest that a search found in this cell.", "The band gap is indirect, from Z to Γ. Both edges of the gap belong to the majority spin. The least direct gap within one spin lies at a point near k = (0, 0, 0.42). Here k is in the reciprocal axes of the conventional cell.", "In our tests on oxides of tetravalent or pentavalent Cr, so narrow a gap in r²SCAN with a U was typically a quarter of HSE06's. So it may be several times too narrow, though the only one that we could set against measurement was too wide."]}, "run_times": {"relaxation_and_ground_state": ["The learned potential PET-OMat, first guess at the structure, which DFT may not use (18 atoms): 12 s on 4 vCPUs (AMD EPYC).", "r²SCAN+U single point, 11 runs (18 atoms): from 9 s (32 k-points, spin-polarised, light settings) to 58 s (192 k-points, spin-polarised) on 4 vCPUs (AMD EPYC), summing to 5.2 min.", "r²SCAN+U single point, 9 runs (spin-polarised): from 18 s (18 atoms, 256 k-points) to 45 s (36 atoms, 100 k-points) on 16 vCPUs (AMD EPYC), summing to 4.5 min.", "r²SCAN+U search for the lowest filling of the orbitals, 2 runs (18 atoms, 18 k-points, spin-polarised, light settings): 8 to 65 s each on 4 vCPUs (AMD EPYC).", "r²SCAN+U relaxation (18 atoms, 100 k-points, spin-polarised, 7 steps): 21 s on 16 vCPUs (AMD EPYC).", "r²SCAN+U single point with band energies, 3 runs (18 atoms, 200 k-points, spin-polarised): from 16 s (bands at 6 k-points) to 28 s (bands at 73 k-points) on 16 vCPUs (AMD EPYC), summing to 62 s.", "r²SCAN+U single point with band energies (18 atoms, 64 k-points, bands at 16 k-points, spin-polarised): 26 s on 4 vCPUs (AMD EPYC).", "r²SCAN+U+SOC single point with band energies (18 atoms, 64 k-points, bands at 16 k-points): 61 s on 16 vCPUs (AMD EPYC).", "Together these used 2.3 vCPU-hours."]}}